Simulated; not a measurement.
{"formula": "MgV3(SO4)6", "space_group": "P1", "property": "orbital make-up of the electronic states", "method": {"name": "r²SCAN+U (U = 1 eV on V), with Löwdin's projections of the states", "program": "our DFT code", "known_error": "In our tests on eleven compounds of Cr to Ni, VASP's U, which acts on other orbitals than our DFT code's, gave the d states 1 to 9 points more of the valence edge, in one made the lowest empty state another band's, and moved the d states' centre up by up to 0.4 eV and the anion's p down by up to 0.6 in the five where those were compared, while another choice of orbitals often changes a share by 10 to 60% of itself."}, "notes": ["Our DFT code projects the states on free atoms' orbitals, made orthogonal by Löwdin's method, and our own script averages over energy, so counts and shares are approximate.", "A shell's centre is the mean energy of the middle 80% of its filled states, over all its element's atoms, and its marks are the means around their 10% and 90% points. Its count includes its share of the bonds, so a formally empty shell has one too.", "What a shell has below the lowest energy that is counted, as in the 2s bands of N, O and F, is left out, so its count can be short.", "Energies are from the valence-band top, and states are counted down to −12 eV. A shell may have gaps between its marks, so its centre is a mean and needn't be a level. Weight in a distant band can pull a mark far out, and the centre too.", "The U lowers the filled states of the shell that it acts on and raises the empty ones, so these figures depend on its size.", "The shares of the highest filled and the lowest empty state are means over any states that are degenerate with them. Those within 0.3 eV can differ, since a flatter band nearby can outweigh that state.", "The rest of the states lies in shells that aren't named, such as most elements' outer s, or in no orbital, as between the atoms. Most metals' empty p shells aren't projected on, so their neighbours' counts and shares take in part of that weight.", "The remaining notes are on the crystal's structure and ground state.", "In our tests on oxides, the gap in r²SCAN with a U missed measured ones by 0.5 eV on average, and was about as often too wide as too narrow.", "r²SCAN+U can choose the wrong magnetic order, or give one to a crystal that really has none.", "With a U, an order of the d orbitals can distort a crystal far more than it really does."], "caution": "The crystal's structure or ground state is in some doubt; see the notes after the results.", "structure": {"cell": {"a": 8.205, "b": 8.207, "c": 8.84, "alpha": 62.39, "beta": 62.69, "gamma": 60.21}, "sites": [["Mg", "1a", 0, 0, 0], ["V", "1a", 0.2077, 0.2065, 0.382], ["V", "1a", 0.5083, 0.5068, 0.4736], ["V", "1a", 0.7094, 0.7181, 0.8639], ["S", "1a", 0.1038, 0.405, 0.6763], ["S", "1a", 0.3193, 0.8952, 0.1822], ["S", "1a", 0.3959, 0.8198, 0.6783], ["S", "1a", 0.6062, 0.3141, 0.1867], ["S", "1a", 0.8164, 0.1115, 0.6768], ["S", "1a", 0.8979, 0.604, 0.1798], ["O", "1a", 0.0102, 0.0773, 0.5381], ["O", "1a", 0.0259, 0.395, 0.2284], ["O", "1a", 0.0756, 0.2475, 0.8408], ["O", "1a", 0.0774, 0.3875, 0.5309], ["O", "1a", 0.1253, 0.979, 0.1642], ["O", "1a", 0.2409, 0.8328, 0.8453], ["O", "1a", 0.3113, 0.3952, 0.623], ["O", "1a", 0.347, 0.6926, 0.3145], ["O", "1a", 0.3502, 0.0164, 0.2409], ["O", "1a", 0.3773, 0.0168, 0.5429], ["O", "1a", 0.3854, 0.6916, 0.6094], ["O", "1a", 0.3973, 0.3464, 0.2326], ["O", "1a", 0.4718, 0.8777, 0.0091], ["O", "1a", 0.5922, 0.7342, 0.7015], ["O", "1a", 0.6346, 0.3285, 0.3368], ["O", "1a", 0.6522, 0.4708, 0.0229], ["O", "1a", 0.6852, 0.3223, 0.6179], ["O", "1a", 0.6982, 0.6303, 0.3171], ["O", "1a", 0.7294, 0.9826, 0.6941], ["O", "1a", 0.735, 0.1212, 0.1676], ["O", "1a", 0.8345, 0.0783, 0.845], ["O", "1a", 0.8749, 0.6556, 0.0053], ["O", "1a", 0.9708, 0.6013, 0.6955], ["O", "1a", 0.9728, 0.7336, 0.1733]], "relaxed_in": "r²SCAN+U (U = 1 eV on V)", "starting_structure": "a guess, made by putting other elements into another crystal's structure, and relaxing or resizing it with learned potentials"}, "values": {"filled_shells": {"V 3d": {"electrons_per_atom": 3.0, "centre_eV": -2.82, "lower_mark_eV": -8.4, "upper_mark_eV": -0.1}, "S 3p": {"electrons_per_atom": 1.2, "centre_eV": -7.51, "lower_mark_eV": -8.6, "upper_mark_eV": -4.2}, "O 2p": {"electrons_per_atom": 4.9, "centre_eV": -4.25, "lower_mark_eV": -8.5, "upper_mark_eV": -1.7}}, "shares_within_0.3_eV_of_the_valence_band_top_percent": {"V 3d": 71, "O 2p": 25, "S 3p": 1, "the rest": 2}, "shares_within_0.3_eV_of_the_conduction_band_bottom_percent": {"V 3d": 73, "O 2p": 23, "S 3p": 1, "the rest": 2}, "shares_of_the_highest_filled_state_percent": {"V 3d": 68, "O 2p": 29, "S 3p": 1, "the rest": 2}, "shares_of_the_lowest_empty_state_percent": {"V 3d": 75, "O 2p": 21, "S 3p": 1, "the rest": 3}, "other_spins_edge_below_the_valence_band_top_eV": 1.38, "other_spins_edge_above_the_conduction_band_bottom_eV": 1.05, "top_and_bottom_have_opposite_spins": false}, "ground_state": {"method": "r²SCAN+U", "program": "our DFT code", "energy_above_hull_meV_per_atom": 0, "magnetic_order": "ferromagnetic"}, "notes_on_the_results": {"notes": ["The remaining notes are on the crystal's structure and ground state.", "The crystal's relaxation began in space group R3 with 34 atoms in the primitive cell, and didn't keep that symmetry.", "The electrons with a U may settle in several states, and this is the lowest that a search found in this cell."]}, "run_times": {"this_property": ["Our DFT code, r²SCAN+U single point with density of states (34 atoms, 100 k-points, 8×8×8 k-mesh for the density of states, spin-polarised): 11 min on 16 vCPUs (AMD EPYC)."]}}